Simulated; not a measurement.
{"formula": "Zr2CrSi2", "space_group": "C2/m", "property": "magnetic moments under pressure", "method": {"name": "r²SCAN, from cells of slightly less and more volume with the shape and atoms relaxed, at 0 K", "program": "dft", "known_error": "In our tests of r²SCAN on three strongly magnetic metals, the net moment's fall with pressure was within 12% of the measured one in two of them, but three times too small in YFe₂, and in 29 crystals whose d ln m/d ln V was 1 or more, another meta-GGA found no magnetic order in half, and typically differed by a factor of two in the rest."}, "notes": ["The remaining notes are on the crystal's structure and ground state.", "r²SCAN puts the magnetic metals Cr, Fe and Co too low in energy beside many of their compounds, so one that has been made can seem unstable, most of all where that element is among its competing phases.", "r²SCAN can give a metal moments that are too large, or that the real one lacks, and can choose the wrong order."], "values": {"log_moment_slope_with_log_volume": 1.42, "hydrostatic_bulk_modulus_GPa": 138}, "structure": {"cell": {"a": 10.302, "b": 3.913, "c": 9.598, "beta": 118.12}, "sites": [["Zr", "4i", 0.0104, 0, 0.1801], ["Zr", "4i", 0.1907, 0, 0.6067], ["Cr", "4i", 0.2791, 0, 0.1311], ["Si", "4i", 0.368, 0, 0.9344], ["Si", "4i", 0.4828, 0, 0.616]], "relaxed_in": "r²SCAN", "starting_structure": "a calculated one from the Alexandria database"}, "ground_state": {"method": "r²SCAN", "program": "dft", "energy_above_hull_meV_per_atom": 54, "magnetic_order": "antiferromagnetic"}, "notes_on_the_results": {"notes": ["With 2% less and more volume (steps of 0.02 in ln V), and the shape and atoms relaxed, in the same magnetic order, the pressure changes by +2.88 and −2.65 GPa, which is a bulk modulus of 138 GPa. Each 1% of volume changes a by 0.38%, b by 0.32% and c by 0.31%, and the angles too.", "The integral of the spin density's size, which is 0.73 μB per atom, changes by −2.89% when squeezed and by +2.77% when stretched, so d ln m/d ln V is 1.42."]}, "run_times": {"this_property": ["r²SCAN relaxation in a fixed cell, 7 runs (10 atoms, 540 k-points, spin-polarised): from 49 s (2 steps) to 2.9 min (3 steps) on 16 vCPUs (Intel Xeon), summing to 13 min."]}}